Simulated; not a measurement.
{"title": "Diffusion of Hf through NiSi, by Ni vacancies", "series": ["Guests in NiSi, on the Ni site", "Hf in silicides, on a metal's site"], "method": "Plane-wave PAW DFT in our DFT code, in a neutral periodic cell of the ideal crystal, of fixed size, at 0 K, with no zero-point energy or spin–orbit coupling. The learned potential PET-MAD-S 1.6 proposed starting structures, and gives none of the values. r²SCAN relaxed them with quicker settings: a 2×2×2 k-mesh, a smearing of 0.2 eV, coarser grids, larger cores for a host's late metals, and plane waves that fade out around 390 eV. r²SCAN's energies are single points at those structures, on a 6×6×6 mesh (interpolated from a coarser one) with that cutoff at 510 eV and a search for lower electronic and magnetic states, and are extrapolated from a smearing of 0.1 eV to none. PBEsol, RPBE and optB86b-vdW gave single points on the coarse mesh, with spin only where r²SCAN has moments and with those structures stretched to each one's own lattice, and take r²SCAN's correction for the mesh.", "search": "The potential found 33 forms and tried 147 paths between them. r²SCAN then made 30 relaxations, screened the saddles that could matter by single points, and made 24 climbing-image elastic bands, from bent starts. No saddle's vibrations were calculated. The search allows one vacancy, within 4.8 Å of the guest, and at most one host atom on a wrong site, so it leaves out clusters of vacancies. This is diffusion through the perfect lattice, while in a real film grain boundaries are often much faster.", "definitions": "The migration barrier is the highest saddle of the lowest path found on which the guest can travel without end, over the defect's lowest form. The pair has to travel as a whole, so the vacancy must also get round the guest, or leave it and come back. A binding energy is positive where the two attract. The activation energies are the highest saddle over the lone guest on its site, with and without the cost of making the vacancy, and hold at low temperature while few guests are paired. But where a vacancy costs less than the binding energy, most guests on these sites are paired in equilibrium, so the one with equilibrium vacancies counts from the pair, and equals the migration barrier. Clusters aren't allowed for. A guest that prefers another sort of site has to pay that difference too. A removed host atom goes to a reservoir at either of two limits. Each is where the host meets that pure element (face-centred cubic Ni; diamond-cubic Si) or, if that comes first, where the other element's vacancies cost nothing. Each method has its own limits, which are named as in r²SCAN. These are outer bounds, which ignore antisites, the host's other compounds and any that the guest would form. A relaxation volume is by how much the defect would swell the crystal at a fixed shape (which the bulk modulus also assumes), and directions are on the conventional cell's three axes.", "known_errors": "Against measurements, the main method's activation energies with equilibrium vacancies, taken at a pure element's chemical potential or midway between the two and not at these records' narrower limits, were 51% off on average (2.25 eV, and at worst 101% too high, for Mo in MoSi₂) for 10 cases in TiC, ZrC, NbC, NiAl, MoSi₂, TiSi₂, CoSi₂ and TiN, and 9 were too high. That misses our mark for the values. The other functionals erred alike. The cell's size and the search's limits explain a part. The rest, which wasn't tested, is probably that real samples are off stoichiometry, and diffuse by clusters of defects or along boundaries. So diffusion in a real film may be many decades faster. The barrier wasn't checked apart from the other terms. In tests, a final mesh 1.6 times as dense moved 9 barriers by 0.01 eV on average (0.4% of their size, and 0.03 eV at most), and 21 vacancies' formation energies by 0.03 eV on average (1.4% of their size, and 0.13 eV at most). Cells of twice the size moved 14 barriers by 0.09 eV on average (3.0% of their size, and 0.39 eV at most), and 12 vacancies' formation energies by 0.07 eV on average (2.3% of their size, and 0.29 eV at most). VASP in our DFT code's place moved 7 barriers by 0.01 eV on average (0.3% of their size, and 0.02 eV at most), and 4 vacancies' formation energies by 0.01 eV on average (0.3% of their size, and 0.02 eV at most). The search can miss a lower path or form. Of 53 routes that a test searched again, twice as hard and with other potentials, 4 ended with a saddle or a resting form over 0.1 eV lower, and 2 with one that much higher, by up to 23% of the barrier. Binding energies are less sure in proportion. The denser mesh moved 7 of them by 0.03 eV on average (9% of their size, and 0.06 eV at most), and the larger cells moved 10 by 0.04 eV (10%, and 0.14 eV at most).", "doubts": ["Some of these results are doubtful; see the notes after them."], "host": {"name": "NiSi", "structure": "MnP type", "space_group": "Pnma (62)", "r²SCAN lattice constants, Å": [5.113, 3.343, 5.57], "r²SCAN bulk modulus, GPa": 182, "supercell": "96 sites, at least 11.14 Å from their images", "formation energy, eV per atom": {"r²SCAN": -0.47, "PBEsol": -0.59, "RPBE": -0.46, "optB86b-vdW": -0.49}, "r²SCAN mean Bader charges, e": {"Ni": -0.53, "Si": 0.53}, "r²SCAN chemical potentials, in eV from the pure elements'": {"Ni-rich": {"Ni": 0.0, "Si": -0.95}, "Si-rich": {"Ni": -0.95, "Si": 0.0}}}, "values": {"migration barrier, eV": {"r²SCAN": 2.15, "PBEsol": 2.13, "RPBE": 1.9, "optB86b-vdW": 2.03}, "vacancy's formation energy, eV": {"against pure Ni": {"r²SCAN": 2.06, "PBEsol": 2.07, "RPBE": 1.89, "optB86b-vdW": 1.93}, "Ni-rich": {"r²SCAN": 2.06, "PBEsol": 2.07, "RPBE": 1.89, "optB86b-vdW": 1.93}, "Si-rich": {"r²SCAN": 1.11, "PBEsol": 0.89, "RPBE": 0.97, "optB86b-vdW": 0.95}}, "activation energy with equilibrium vacancies, eV": {"Ni-rich": {"r²SCAN": 3.43, "PBEsol": 3.49, "RPBE": 3.16, "optB86b-vdW": 3.33}, "Si-rich": {"r²SCAN": 2.48, "PBEsol": 2.31, "RPBE": 2.23, "optB86b-vdW": 2.35}}, "binding energy of the lowest pair, eV": {"r²SCAN": 0.78, "PBEsol": 0.71, "RPBE": 0.64, "optB86b-vdW": 0.63}, "activation energy at a fixed concentration of vacancies, eV": {"r²SCAN": 1.37, "PBEsol": 1.42, "RPBE": 1.26, "optB86b-vdW": 1.4}, "r²SCAN binding energy of a pair 4.18 Å apart, partly with the quicker settings, eV": 0.15, "the path's highest hop that moves the guest": {"in which": "the guest moves 1.74 Å", "its top over the lowest pair, eV": {"r²SCAN": 0.78, "PBEsol": 0.58, "RPBE": 0.69, "optB86b-vdW": 0.69}}, "directions": "That barrier is for travel along [0 1 0] or any equivalent. A vacancy that goes further than 4.8 Å from the guest wasn't tried, and might open more directions at that barrier.", "migration barrier within the (0 0 1) plane or any equivalent (an upper bound), eV": {"r²SCAN": 2.78, "PBEsol": 2.81, "RPBE": 2.59, "optB86b-vdW": 2.78}, "migration barrier in all three dimensions (an upper bound), eV": {"r²SCAN": 2.85, "PBEsol": 2.81, "RPBE": 2.59, "optB86b-vdW": 2.78}, "agreement": "r²SCAN, PBEsol, RPBE and optB86b-vdW put the migration barrier from 1.90 to 2.15 eV, a spread of 12% of r²SCAN's value."}, "rates": {"about": "Each is log₁₀ of a rate in s⁻¹, as ν exp(−E/kT) with that functional's energy. ν is 5.6 THz, the frequency in a sine-shaped well of the limiting hop's r²SCAN height, length and mass. That leaves out the entropy and the number of equivalent hops, which can add two or more decades, and an error of 0.1 eV is 0.75 decades at 400 °C.", "one pair's passages over the highest saddle": {"100 °C": {"r²SCAN": -16.3, "PBEsol": -16.0, "RPBE": -12.9, "optB86b-vdW": -14.7}, "400 °C": {"r²SCAN": -3.4, "PBEsol": -3.2, "RPBE": -1.5, "optB86b-vdW": -2.5}, "800 °C": {"r²SCAN": 2.6, "PBEsol": 2.7, "RPBE": 3.8, "optB86b-vdW": 3.2}}}, "the lowest form, in r²SCAN": {"form": "The guest is on a site of Ni, 0.59 Å from its centre. Empty or shared sites: Si (1.7 Å from the guest), Ni (3.7 Å from the guest). An atom of Si (2.7 Å from the guest) lies off the sites, 2.31 Å from an atom of Ni.", "guest's nearest atoms' distances, Å": {"Ni": [2.54, 2.61, 2.67, 3.03, 3.22], "Si": [2.58, 2.62, 2.68, 2.73, 2.74, 2.83, 3.08]}, "guest's Bader charge, e": 1.54, "guest's Bader volume, Å³": 12.8, "guest's moment, μB": 0.0, "relaxation volume, Å³": 7.6, "atoms around the guest (x y z from it, Å)": "Ni -0.37 1.83 1.73; Si 0.71 1.61 -1.88; Ni -0.31 -1.90 1.77; Si 0.68 -1.73 -1.86; Ni 2.33 -0.11 -1.30; Si -2.05 1.72 0.15; Si -2.01 -1.84 0.16; Si 1.72 -0.82 1.97; Si -1.12 -0.07 -2.60; Ni -2.83 -0.08 -1.08; Si -1.20 -0.05 2.84; Ni -0.32 3.17 -0.52; Ni -0.30 -3.31 -0.48; Si 3.09 1.53 0.07"}, "the highest saddle, in r²SCAN": {"on a hop in which": "an atom of Ni moves 2.1 Å", "that atom's nearest atoms' distances, Å": {"Si": [2.11, 2.16, 2.19, 2.57], "Ni": [2.44, 2.65], "Hf": [2.64]}, "guest's nearest atoms' distances, Å": {"Si": [2.51, 2.57, 2.59, 2.62, 2.7, 2.75, 2.96], "Ni": [2.64, 2.76, 2.94, 3.2]}, "guest's Bader charge, e": 1.47, "guest's Bader volume, Å³": 13.3, "guest's moment, μB": 0.0, "relaxation volume, Å³": 13.3, "atoms around the guest (x y z from it, Å)": "Si -1.75 1.80 -0.03; Si -1.66 -1.96 0.13; Si 2.32 -0.13 1.13; Si 1.07 1.52 -1.84; Ni 0.73 0.50 2.49; Si 1.06 -1.72 -1.79; Si -0.74 -0.12 -2.64; Ni -2.50 -0.14 -1.16; Ni 2.72 -0.10 -1.12; Si -1.09 -0.53 2.70; Ni 0.09 3.14 -0.58; Ni 0.10 -3.35 -0.52; Si -3.33 -0.20 1.05"}, "path": {"about": "Energies here are r²SCAN's with the quicker settings, over form A, which is the lowest with the final ones. These hops can be repeated without end, and each round advances the guest by 1.67 Å along [0 1 0] on average.", "forms": {"A": {"energy, eV": 0.0, "form": "The guest is on a site of Ni, 0.59 Å from its centre. Empty or shared sites: Si (1.7 Å from the guest), Ni (3.7 Å from the guest). An atom of Si (2.7 Å from the guest) lies off the sites, 2.31 Å from an atom of Ni."}, "B": {"energy, eV": 0.46, "form": "The guest is on a site of Ni, 0.52 Å from its centre. Empty site: Ni (2.2 Å from the guest)."}, "C": {"energy, eV": 1.72, "form": "The guest is on a site of Ni, 0.54 Å from its centre. Empty or shared sites: Si (2.0 Å from the guest), Ni (2.3 Å from the guest), Ni (2.3 Å from the guest). An atom of Si (2.6 Å from the guest) lies off the sites, 2.14 Å from an atom of Ni. An atom of Ni (2.7 Å from the guest) lies off the sites, 2.13 Å from an atom of Si."}}, "hops": [{"from": "B", "to": "C", "in which": "an atom of Ni moves 2.1 Å", "top, eV": 2.14}, {"from": "C", "to": "B", "in which": "an atom of Ni moves 2.1 Å", "top, eV": 2.14}, {"from": "B", "to": "B", "in which": "the guest moves 1.74 Å", "top, eV": 0.77}]}, "notes_on_the_results": {"doubts": ["A host atom's hop limits the path, and atoms can take wrong sites well under its top. Cycles with two host atoms on wrong sites weren't tried, so the barrier is an upper bound.", "The host's atoms are arranged otherwise in the lowest pair than round the lone vacancy. The other methods take r²SCAN's choice for each, which may itself make their binding energies differ."]}, "run_times": ["r²SCAN relaxation of the perfect supercell, in our DFT code (96 atoms): 26 s on 16 vCPUs (AMD EPYC).", "r²SCAN single points at the full cutoff, on the fine mesh with a search for lower electronic states, and on the coarse mesh, in our DFT code, 11 runs (95 to 96 atoms): 656 to 2,779 s each on 16 vCPUs (AMD EPYC, Intel Xeon).", "single points in PBEsol, RPBE, optB86b-vdW, in our DFT code, 4 runs (95 to 96 atoms): 66 to 888 s each on 8 vCPUs (AMD EPYC, Intel Xeon).", "relaxations of a reference crystal or molecule in each functional, in our DFT code, 8 runs (1 to 8 atoms): 6 to 66 s each on 8 vCPUs (AMD EPYC).", "a search for forms and paths with the learned potential PET-MAD-S 1.6, which only proposes structures (95 atoms): 1,637 s on 8 vCPUs (AMD EPYC).", "a stretch of the search for the lowest path, which is many r²SCAN relaxations and elastic bands, in our DFT code, 4 runs (95 atoms): 404 to 3,401 s each on 16 vCPUs (AMD EPYC, Intel Xeon).", "a search for single sites' forms with the learned potential PET-MAD-S 1.6, which only proposes structures, 2 runs (95 to 96 atoms): 75 to 270 s each on 4 vCPUs (AMD EPYC, Intel Xeon).", "r²SCAN relaxations of one site, in our DFT code, 2 runs (95 to 96 atoms): 79 to 106 s each on 8 vCPUs (AMD EPYC, Intel Xeon)."]}